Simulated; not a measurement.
{"formula": "Hg2P2O7·2H2O", "space_group": "P-1", "property": "Seebeck coefficient against doping and temperature", "of": {"carriers": "electrons"}, "method": {"name": "Boltzmann equation at a constant relaxation time, on r²SCAN's bands with spin–orbit coupling", "program": "The DFT code and BoltzTraP2 26.3.1", "known_error": "In our only tests with gaps over 1 eV in r²SCAN, on three oxides and TiCoSb, whose gaps reach 2.2 eV, it fell short of all 14 measured coefficients, typically by a third."}, "notes": ["BoltzTraP2 interpolated the bands from 121 k-points that symmetry leaves distinct, and misses further points near the edges by about 1 meV.", "Each mass is that of one parabolic band with as many electrons and the same conductivity or Seebeck coefficient.", "The values without an axis are for grains of all orientations side by side. In so low a symmetry the axes are the conductivity's principal ones, which are found anew at each doping and temperature.", "While one sign of carrier conducts, the coefficient depends on how the relaxation time changes with energy, and not on its length. The second set of values has scattering in proportion to the density of states, which in doped crystals missed measurements by more, nearly always falling short, and sometimes had the wrong sign.", "The highest power factor is sought among the dopings of 10¹⁷ to 10²¹ per cm³ that give the coefficient the carriers' own sign, and leave the Fermi level within 0.5 eV of the gap.", "Doping only moves the Fermi level in the static crystal's bands, which is crude at 10²¹ per cm³. Phonon drag and polarons are left out, and whether the crystal can be so doped or so heated isn't calculated.", "The remaining notes are on the crystal's structure and ground state.", "The gap in r²SCAN is typically 20 to 30% too narrow, by our tests."], "caution": "Some of these results are doubtful; see the notes after them.", "values": {"net_doping_per_cm3": [1e+18, 1e+19, 1e+20, 1e+21], "seebeck_coefficient_microvolt_per_K": {"300 K": [-408, -217, -71, null], "600 K": [-499, -303, -128, null], "900 K": [-553, -356, -171, null]}, "seebeck_coefficient_with_scattering_by_density_of_states_microvolt_per_K": {"300 K": [-357, -172, -44, null], "600 K": [-448, -254, -88, null], "900 K": [-499, -303, -123, null]}, "seebeck_coefficient_by_axis_microvolt_per_K": {"best conducting": {"300 K": [-408, -216, -70, null], "600 K": [-498, -302, -128, null], "900 K": [-551, -354, -170, null]}, "second": {"300 K": [-408, -218, -72, null], "600 K": [-500, -304, -129, null], "900 K": [-554, -358, -173, null]}, "third": {"300 K": [-408, -217, -71, null], "600 K": [-498, -303, -128, null], "900 K": [-552, -356, -171, null]}}, "conductivity_over_relaxation_time_1e18_per_ohm_m_s": {"300 K": [0.054, 0.53, 5.0, null], "600 K": [0.051, 0.51, 4.9, null], "900 K": [0.049, 0.49, 4.7, null]}, "conductivity_over_relaxation_time_by_axis_1e18_per_ohm_m_s": {"best conducting": {"300 K": [0.059, 0.59, 5.5, null], "600 K": [0.056, 0.56, 5.3, null], "900 K": [0.054, 0.53, 5.1, null]}, "second": {"300 K": [0.053, 0.53, 5.0, null], "600 K": [0.051, 0.51, 4.9, null], "900 K": [0.049, 0.49, 4.7, null]}, "third": {"300 K": [0.049, 0.48, 4.5, null], "600 K": [0.046, 0.46, 4.4, null], "900 K": [0.044, 0.44, 4.2, null]}}, "fermi_level_above_the_conduction_band_bottom_eV": {"300 K": [-0.06, 0.01, 0.14, null], "600 K": [-0.17, -0.04, 0.13, null], "900 K": [-0.3, -0.12, 0.1, null]}, "conductivity_mass_in_electron_masses": {"300 K": [0.53, 0.53, 0.56, null], "600 K": [0.55, 0.55, 0.58, null], "900 K": [0.57, 0.58, 0.6, null]}, "seebeck_mass_in_electron_masses": {"300 K": [0.51, 0.52, 0.53, null], "600 K": [0.52, 0.52, 0.53, null], "900 K": [0.53, 0.53, 0.53, null]}, "highest_power_factor_over_relaxation_time_1e10_W_per_m_K2_s": {"300 K": 2.9, "600 K": 8.0, "900 K": 14}, "doping_at_that_power_factor_per_cm3": {"300 K": 3e+19, "600 K": 9e+19, "900 K": 2e+20}, "seebeck_coefficient_at_that_power_factor_microvolt_per_K": {"300 K": -133, "600 K": -136, "900 K": -140}, "gap_of_these_bands_eV": 2.55}, "structure": {"cell": {"a": 6.949, "b": 7.444, "c": 7.968, "alpha": 84.65, "beta": 75.13, "gamma": 72.69}, "sites": [["Hg", "2i", 0.1938, 0.2275, 0.0246], ["Hg", "2i", 0.2571, 0.6398, 0.255], ["H", "2i", 0.1737, 0.279, 0.5143], ["H", "2i", 0.189, 0.1088, 0.6444], ["H", "2i", 0.2051, 0.0384, 0.3721], ["H", "2i", 0.4246, 0.9646, 0.2493], ["P", "2i", 0.2244, 0.5351, 0.6875], ["P", "2i", 0.3306, 0.7965, 0.86], ["O", "2i", 0.0072, 0.4321, 0.2269], ["O", "2i", 0.1171, 0.1725, 0.555], ["O", "2i", 0.1622, 0.7646, 0.018], ["O", "2i", 0.2718, 0.4866, 0.4975], ["O", "2i", 0.2746, 0.7331, 0.694], ["O", "2i", 0.2783, 0.9738, 0.2605], ["O", "2i", 0.3109, 0.0068, 0.8211], ["O", "2i", 0.3613, 0.3874, 0.7841], ["O", "2i", 0.4526, 0.315, 0.1316]], "relaxed_in": "r²SCAN", "starting_structure": "a measured one from the Crystallography Open Database"}, "ground_state": {"method": "r²SCAN", "program": "dft", "energy_above_hull_meV_per_atom": 5, "magnetic_order": "none"}, "notes_on_the_results": {"notes": ["The bands have a gap of 2.55 eV, against a gap of 2.58 eV without spin–orbit coupling.", "Within 0.3 eV of their bottom, the conduction bands have minima at Γ (one valley).", "A null Seebeck coefficient at one doping is where the Fermi level would lie over 0.5 eV beyond the gap, which wasn't calculated."]}, "run_times": {"this_property": ["r²SCAN+SOC single point with band energies, 3 runs (34 atoms, 36 k-points): from 46 s (bands at 7 k-points) to 2.2 min (bands at 61 k-points) on 16 vCPUs (Intel Xeon), summing to 4.7 min.", "BoltzTraP2, band interpolation and Boltzmann transport (34 atoms, 13 bands, 121 irreducible k-points): 7 s on 4 vCPUs (AMD EPYC).", "BoltzTraP2, band interpolation and search for valleys (34 atoms, 13 bands, 121 irreducible k-points): 4 s on 4 vCPUs (AMD EPYC).", "Together these used 75 vCPU-minutes."]}}